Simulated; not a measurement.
{"material": "amorphous In₈₂Sn₁₈ oxide", "family": "amorphous oxide semiconductors", "design": {"base": "In", "second": "Sn", "second_percent": 18, "third": null, "third_percent": 0, "fourth": null, "fourth_percent": 0}, "nominal_atomic_percent": {"In": 31.66, "O": 61.39, "Sn": 6.95}, "method": "One cell of this glass, which learned potentials quenched from the melt and DFT then relaxed. One cell's values scatter about the glass's. Springs kept the hot anions from pairing. So fast a quench leaves more disorder than a real glass has, and the composition may really crystallise or unmix. VASP then calculated the cells in r²SCAN+rVV10 at one k-point, without spin. A cell counts as relaxed if no force is over 0.15 eV/Å. A learned potential proposes how the ions follow a strain or a field, and directions in which it slides are pinned. That can leave one cell's modulus a fifth too high. The moduli are Voigt's averages, an upper bound. Neighbours are counted within 1.32 times the cation's usual distance to its three nearest anions, and their means are over the cations. The mean bond length averages each kind of bond's median. The formation energy is from the elements' crystals and molecules, whose runs had their own cutoff and k-meshes, with no correction. The electrons' responses are plain r²SCAN's. The spectrum is of independent electrons on a finer mesh, with the empty bands raised by HSE06's shift. Tauc's line is fitted where α is 30,000 to 200,000 per cm, and no gap is given where it ends well below the cells' lowest transitions. The index is at 633 nm, from ε∞ in a finite field, with that spectrum's dispersion.", "check_against_measurements": {"summary": "Against measurements on dense films and bulk glasses of oxides and oxynitrides, this method's mean error, and its root-mean-square error in a change, were: density 1% low and 5% (45 cases); Young's modulus 18% low and 21% (29 cases); index 1% high and 3% (34 cases); dielectric constant κ 3% low and 37% (76 cases); Tauc gap 13% low and 23% (31 cases, and 1 with no value). Over amorphous materials of all sorts, they were 1% high and 2% for 50 bond lengths, and 1% high and 13% for 53 coordination numbers. No formation energy or thermal conductivity was compared.", "properties": {"density": {"bar": "met", "least_change_taken_as_resolved": "12%"}, "Young's modulus": {"bar": "missed, with an error in a change of 21% (23% among films), against a bar of 11% and 64% for predicting no change", "least_change_taken_as_resolved": "26%"}, "refractive index": {"bar": "missed, with an error in a change of 4.1% among films, against a bar of 3.5% and 19% for predicting no change", "least_change_taken_as_resolved": "7%"}, "dielectric constant κ": {"bar": "missed, with an error in a change of 37% (45% among films), against a bar of 15% and 90% for predicting no change", "least_change_taken_as_resolved": "57%"}, "mean bond length": {"bar": "missed, with an error in a change of 2.7% among films, against a bar of 2% and 22% for predicting no change", "least_change_taken_as_resolved": "4%"}, "mean coordination number": {"bar": "missed, with an error in a change of 13% (15% among films), against a bar of 10% and 69% for predicting no change", "least_change_taken_as_resolved": "17%"}}}, "atoms_in_the_cell": {"In": 32, "O": 62, "Sn": 7}, "density_g_per_cm3": 6.762, "youngs_modulus_gpa": 95.883, "mean_coordination": 5.487, "mean_bond_length_angstrom": 2.123, "formation_energy_ev_per_atom": -1.758, "bulk_modulus_gpa": 102.395, "shear_modulus_gpa": 35.673, "failures": [], "structure_from_the_learned_potential": {"cubic_cell_side_angstrom": 11.065, "positions_angstrom": {"In": [[8.394, 3.582, 4.188], [8.51, 7.809, 4.266], [9.849, 2.525, 1.366], [8.467, 10.394, 9.56], [3.251, 8.206, 6.226], [0.964, 3.694, 6.002], [2.564, 10.233, 9.269], [2.27, 2.015, 3.202], [5.428, 7.91, 2.027], [10.616, 0.27, 4.365], [0.637, 10.979, 0.933], [2.443, 1.078, 6.673], [7.981, 5.629, 1.098], [5.026, 10.523, 4.325], [1.92, 9.052, 3.213], [6.991, 3.839, 8.037], [3.145, 5.715, 3.674], [5.997, 5.888, 4.973], [1.294, 6.612, 8.739], [0.015, 5.327, 3.207], [9.735, 4.274, 9.497], [5.425, 0.365, 8.357], [1.956, 7.492, 0.636], [6.758, 8.409, 7.139], [5.092, 4.915, 10.607], [8.646, 7.212, 9.33], [5.084, 3.133, 2.354], [1.75, 3.849, 0.146], [7.651, 10.868, 2.471], [5.142, 2.357, 5.426], [4.885, 8.012, 9.62], [4.051, 10.852, 0.965]], "O": [[6.296, 3.59, 4.108], [9.87, 7.561, 5.902], [8.486, 9.87, 0.627], [0.89, 2.314, 7.511], [8.042, 5.638, 4.848], [3.416, 3.716, 3.398], [1.43, 7.997, 7.142], [5.348, 6.877, 0.204], [0.229, 2.971, 10.108], [4.556, 10.029, 10.09], [1.455, 5.17, 4.671], [0.784, 3.406, 1.997], [6.871, 0.627, 9.888], [10.596, 0.88, 2.375], [6.473, 4.108, 1.054], [4.394, 1.402, 3.649], [3.682, 8.889, 4.368], [3.648, 4.051, 0.698], [9.726, 8.928, 8.521], [8.954, 3.929, 7.542], [0.468, 8.95, 1.384], [7.044, 10.427, 7.415], [3.451, 0.905, 8.491], [9.124, 0.987, 8.099], [5.657, 4.525, 6.616], [7.843, 1.739, 1.83], [4.36, 0.321, 6.124], [7.672, 6.509, 7.476], [7.892, 5.296, 9.997], [2.255, 0.404, 10.897], [8.771, 2.815, 10.67], [9.546, 10.39, 5.915], [3.42, 8.747, 1.518], [2.282, 0.034, 2.464], [9.506, 6.955, 0.188], [7.542, 7.417, 2.181], [0.968, 10.703, 7.829], [2.425, 8.162, 9.746], [1.195, 1.683, 4.941], [10.418, 0.22, 10.372], [5.064, 6.183, 3.126], [10.038, 7.072, 2.994], [6.575, 8.024, 5.097], [5.689, 9.998, 2.308], [4.671, 8.651, 7.611], [6.589, 1.977, 6.948], [10.2, 4.44, 5.202], [0.847, 9.702, 4.926], [1.246, 5.808, 10.692], [9.141, 1.804, 4.941], [5.16, 1.576, 0.934], [1.827, 4.977, 7.604], [9.139, 9.596, 3.25], [4.278, 5.872, 8.886], [1.748, 6.841, 2.621], [6.979, 0.174, 4.56], [7.011, 8.518, 9.303], [5.822, 3.214, 9.573], [3.339, 3.112, 6.3], [9.245, 4.342, 2.363], [10.339, 6.031, 8.401], [3.898, 6.257, 5.721]], "Sn": [[10.953, 1.265, 8.798], [6.867, 2.21, 0.028], [3.764, 4.868, 7.228], [10.859, 9.154, 6.791], [9.507, 8.414, 1.551], [9.3, 5.724, 6.541], [8.077, 0.691, 6.29]]}}, "structure_relaxed_by_dft": {"cubic_cell_side_angstrom": 11.052, "positions_angstrom": {"In": [[8.383, 3.574, 4.161], [8.496, 7.807, 4.261], [9.851, 2.525, 1.342], [8.451, 10.373, 9.551], [3.245, 8.209, 6.214], [0.954, 3.692, 5.995], [2.571, 10.245, 9.272], [2.265, 2.009, 3.202], [5.419, 7.895, 2.032], [10.608, 0.273, 4.356], [0.637, 10.962, 0.933], [2.439, 1.082, 6.673], [7.966, 5.618, 1.087], [5.017, 10.495, 4.317], [1.909, 9.026, 3.205], [6.985, 3.838, 8.037], [3.14, 5.705, 3.678], [5.988, 5.884, 4.971], [1.303, 6.602, 8.724], [0.016, 5.324, 3.2], [9.733, 4.273, 9.48], [5.424, 0.389, 8.348], [1.962, 7.471, 0.623], [6.743, 8.403, 7.13], [5.091, 4.91, 10.59], [8.641, 7.2, 9.312], [5.071, 3.143, 2.355], [1.757, 3.832, 0.153], [7.646, 10.869, 2.467], [5.138, 2.338, 5.408], [4.876, 8.014, 9.619], [4.053, 10.84, 0.98]], "O": [[6.289, 3.586, 4.104], [9.854, 7.555, 5.899], [8.469, 9.853, 0.624], [0.882, 2.321, 7.513], [8.031, 5.641, 4.83], [3.418, 3.705, 3.428], [1.425, 7.975, 7.124], [5.333, 6.867, 0.207], [0.228, 2.96, 10.116], [4.558, 10.033, 10.083], [1.45, 5.168, 4.67], [0.791, 3.39, 1.999], [6.87, 0.632, 9.88], [10.57, 0.879, 2.366], [6.464, 4.105, 1.052], [4.379, 1.378, 3.636], [3.678, 8.858, 4.344], [3.644, 4.077, 0.72], [9.727, 8.915, 8.518], [8.947, 3.92, 7.527], [0.468, 8.928, 1.364], [7.038, 10.414, 7.411], [3.451, 0.932, 8.489], [9.109, 0.986, 8.087], [5.661, 4.529, 6.614], [7.844, 1.756, 1.831], [4.335, 0.291, 6.119], [7.661, 6.506, 7.455], [7.865, 5.285, 9.967], [2.261, 0.434, 10.898], [8.758, 2.817, 10.642], [9.535, 10.375, 5.906], [3.42, 8.735, 1.509], [2.262, 0.022, 2.474], [9.499, 6.929, 0.187], [7.532, 7.403, 2.18], [0.974, 10.691, 7.826], [2.424, 8.163, 9.729], [1.191, 1.684, 4.944], [10.404, 0.217, 10.365], [5.062, 6.162, 3.119], [10.04, 7.075, 3.002], [6.55, 8.032, 5.08], [5.694, 9.981, 2.304], [4.665, 8.628, 7.606], [6.576, 1.974, 6.946], [10.183, 4.431, 5.185], [0.855, 9.69, 4.926], [1.244, 5.786, 10.674], [9.138, 1.805, 4.933], [5.156, 1.579, 0.943], [1.825, 4.965, 7.59], [9.134, 9.595, 3.248], [4.254, 5.861, 8.884], [1.751, 6.822, 2.607], [6.96, 0.196, 4.558], [7.004, 8.504, 9.301], [5.799, 3.202, 9.559], [3.347, 3.097, 6.299], [9.243, 4.341, 2.342], [10.332, 6.021, 8.383], [3.892, 6.251, 5.722]], "Sn": [[10.932, 1.26, 8.789], [6.859, 2.212, 0.029], [3.764, 4.857, 7.218], [10.85, 9.142, 6.784], [9.493, 8.398, 1.547], [9.288, 5.715, 6.523], [8.069, 0.692, 6.28]]}}, "run_times": ["melt and quench on the learned potential PET-MAD-S 1.6 (with VASP's single points, to correct its pressure), 6 runs (101 atoms): 3,017 to 8,899 s each on 16 vCPUs (AMD EPYC, Intel Xeon).", "r²SCAN+rVV10 relaxation in VASP, 6 runs (101 atoms): 1,340 to 2,160 s each on 16 vCPUs (AMD EPYC, Intel Xeon).", "r²SCAN response to a field in VASP, 4 runs (101 atoms): 2,161 to 3,546 s each on 16 vCPUs (AMD EPYC).", "r²SCAN+rVV10 force constants in VASP, 4 runs (101 atoms): 1,102 to 1,628 s each on 16 vCPUs (AMD EPYC).", "r²SCAN+rVV10 elastic constants in VASP, 6 runs (101 atoms): 1,300 to 2,037 s each on 16 vCPUs (AMD EPYC, Intel Xeon).", "HSE06 levels in VASP, 4 runs (101 atoms): 330 to 867 s each on 16 vCPUs (AMD EPYC, Intel Xeon).", "r²SCAN optical spectrum in VASP, 4 runs (101 atoms): 1,078 to 3,346 s each on 16 vCPUs (AMD EPYC, Intel Xeon)."]}